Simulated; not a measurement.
{"series": "the step X–H + H₂O → X–OH + H₂ (X is the site's own atom), at the dangling bonds in a stack of Si₂N₂O on Si(001)", "what_changes": "the site", "about": "These values are gathered from the members' own records, and the series may have further members that aren't given here. A pair of members is compared in the methods that have both. The methods disagree on it if two put it in opposite orders, each by more than any stated margin, and it's otherwise too close to tell if one is within that margin. Signs are counted likewise. A percentage is null where the mean size is within the margin. Agreement between methods doesn't show that they're right.", "quantities": [{"quantity": "the barrier from the start, in eV", "methods_and_checks": ["Plane-wave PAW DFT, with waves that fade out about a cutoff of 510 eV and end at 561, the one k-point (¼, ¼, ¼) and 0.01 eV of Gaussian smearing. A learned potential proposed each route, and r²SCAN and HSE06 each relaxed its ends and its elastic band, unless a member's note says otherwise. The other hybrids are single points on HSE06's path, and the other functionals on r²SCAN's. Each member has its own lowest route, so the partner atoms can differ, as well as what the series changes. A route has a start and an end. Each is this route's own local minimum, with the reactants or the products side by side, and their lowest form can lie well under it. Against 10 measured activation energies of H₂'s reaction with dangling bonds and of the H's loss, with zero-point terms, HSE06 was 0.35 eV off on average (16% of their size). That missed our marks, but beat predicting no change between like cases. The others' mean misses were: HISS 0.36 eV (17%), r²SCAN 0.39 eV (18%). At the Si and Ge of a channel, its barriers counted from H₂ in the gas were on average 0.33 eV too low (21%), and its energies to free an H atom 0.48 eV too high (18%). Some of the measured barriers count from H₂ dissolved in the oxide, which could move that first error by 0.1 eV (6%) either way. Those are all in Si, SiGe, SiC or SiO₂, and no other material's, passivant's or step's energy was checked."], "members": [{"member": "a dangling bond on Si, backed by three Si (a centre of the Pb family), at H119, 0.8 Å into the Si from interface 1, Si(001) under Si₂N₂O", "note": "In HSE06 and r²SCAN the step between the relaxed ends differs from its name, as Si118–O246 also breaks.", "HSE06": 2.09, "HISS": 2.27, "r²SCAN": 2.06, "r²SCAN+rVV10": 2.05, "RPBE": 1.93}, {"member": "a dangling bond on Si, backed by three Si, at H120, 1.0 Å into the Si from interface 2, Si(001) under Si₂N₂O", "note": "In r²SCAN the step between the relaxed ends differs from its name, as N152–Si209 also forms. The two paths differ in whether N152–Si209 changes, so some of the functionals' spread may come from that.", "HSE06": 1.24, "HISS": 1.46, "r²SCAN": 1.27, "r²SCAN+rVV10": 1.27, "RPBE": 1.06}, {"member": "a dangling bond on Si, backed by two N and one O, at H176, 3.4 Å into the amorphous Si₂N₂O from interface 2, Si(001) under Si₂N₂O", "HSE06": 1.89, "HISS": 2.06, "r²SCAN": 1.78, "r²SCAN+rVV10": 1.75, "RPBE": 1.77}, {"member": "a dangling bond on Si, backed by two N and one O, at H178, 3.5 Å into the amorphous Si₂N₂O from interface 1, Si(001) under Si₂N₂O", "HSE06": 1.71, "HISS": 1.87, "r²SCAN": 1.64, "r²SCAN+rVV10": 1.64, "RPBE": 1.56}], "agreement": {"margin": 0.05, "all methods": {"on_each_member's_sign": {"agree": 4, "disagree": 0}, "on_each_pair's_order": {"agree": 6, "disagree": 0}}, "HISS against HSE06": {"on_each_member's_sign": {"agree": 4, "disagree": 0}, "on_each_pair's_order": {"agree": 6, "disagree": 0}, "mean_difference": 0.183, "mean_absolute_difference_as_percent_of_the_mean_size": 10.5, "mean_absolute_difference_in_changes_between_members_as_percent_of_their_mean_size": 7.0}, "r²SCAN against HSE06": {"on_each_member's_sign": {"agree": 4, "disagree": 0}, "on_each_pair's_order": {"agree": 6, "disagree": 0}, "mean_difference": -0.045, "mean_absolute_difference_as_percent_of_the_mean_size": 3.5, "mean_absolute_difference_in_changes_between_members_as_percent_of_their_mean_size": 16.8}, "r²SCAN+rVV10 against HSE06": {"on_each_member's_sign": {"agree": 4, "disagree": 0}, "on_each_pair's_order": {"agree": 6, "disagree": 0}, "mean_difference": -0.055, "mean_absolute_difference_as_percent_of_the_mean_size": 4.0, "mean_absolute_difference_in_changes_between_members_as_percent_of_their_mean_size": 19.8}, "RPBE against HSE06": {"on_each_member's_sign": {"agree": 4, "disagree": 0}, "on_each_pair's_order": {"agree": 6, "disagree": 0}, "mean_difference": -0.152, "mean_absolute_difference_as_percent_of_the_mean_size": 8.8, "mean_absolute_difference_in_changes_between_members_as_percent_of_their_mean_size": 7.0}}}, {"quantity": "the reverse barrier, in eV", "methods_and_checks": ["Plane-wave PAW DFT, with waves that fade out about a cutoff of 510 eV and end at 561, the one k-point (¼, ¼, ¼) and 0.01 eV of Gaussian smearing. A learned potential proposed each route, and r²SCAN and HSE06 each relaxed its ends and its elastic band, unless a member's note says otherwise. The other hybrids are single points on HSE06's path, and the other functionals on r²SCAN's. Each member has its own lowest route, so the partner atoms can differ, as well as what the series changes. A route has a start and an end. Each is this route's own local minimum, with the reactants or the products side by side, and their lowest form can lie well under it. Against 10 measured activation energies of H₂'s reaction with dangling bonds and of the H's loss, with zero-point terms, HSE06 was 0.35 eV off on average (16% of their size). That missed our marks, but beat predicting no change between like cases. The others' mean misses were: HISS 0.36 eV (17%), r²SCAN 0.39 eV (18%). At the Si and Ge of a channel, its barriers counted from H₂ in the gas were on average 0.33 eV too low (21%), and its energies to free an H atom 0.48 eV too high (18%). Some of the measured barriers count from H₂ dissolved in the oxide, which could move that first error by 0.1 eV (6%) either way. Those are all in Si, SiGe, SiC or SiO₂, and no other material's, passivant's or step's energy was checked."], "members": [{"member": "a dangling bond on Si, backed by three Si (a centre of the Pb family), at H119, 0.8 Å into the Si from interface 1, Si(001) under Si₂N₂O", "note": "In HSE06 and r²SCAN the step between the relaxed ends differs from its name, as Si118–O246 also breaks.", "HSE06": 2.2, "HISS": 2.4, "r²SCAN": 2.29, "r²SCAN+rVV10": 2.29, "RPBE": 2.14}, {"member": "a dangling bond on Si, backed by three Si, at H120, 1.0 Å into the Si from interface 2, Si(001) under Si₂N₂O", "note": "In r²SCAN the step between the relaxed ends differs from its name, as N152–Si209 also forms. The two paths differ in whether N152–Si209 changes, so some of the functionals' spread may come from that.", "HSE06": 1.19, "HISS": 1.39, "r²SCAN": 1.23, "r²SCAN+rVV10": 1.21, "RPBE": 1.07}, {"member": "a dangling bond on Si, backed by two N and one O, at H176, 3.4 Å into the amorphous Si₂N₂O from interface 2, Si(001) under Si₂N₂O", "HSE06": 2.33, "HISS": 2.55, "r²SCAN": 2.31, "r²SCAN+rVV10": 2.29, "RPBE": 2.15}, {"member": "a dangling bond on Si, backed by two N and one O, at H178, 3.5 Å into the amorphous Si₂N₂O from interface 1, Si(001) under Si₂N₂O", "HSE06": 1.79, "HISS": 2.0, "r²SCAN": 1.76, "r²SCAN+rVV10": 1.74, "RPBE": 1.58}], "agreement": {"margin": 0.05, "all methods": {"on_each_member's_sign": {"agree": 4, "disagree": 0}, "on_each_pair's_order": {"agree": 5, "disagree": 0, "too_close_to_tell": 1}}, "HISS against HSE06": {"on_each_member's_sign": {"agree": 4, "disagree": 0}, "on_each_pair's_order": {"agree": 6, "disagree": 0}, "mean_difference": 0.207, "mean_absolute_difference_as_percent_of_the_mean_size": 11.1, "mean_absolute_difference_in_changes_between_members_as_percent_of_their_mean_size": 1.8}, "r²SCAN against HSE06": {"on_each_member's_sign": {"agree": 4, "disagree": 0}, "on_each_pair's_order": {"agree": 5, "disagree": 0, "too_close_to_tell": 1}, "mean_difference": 0.02, "mean_absolute_difference_as_percent_of_the_mean_size": 2.4, "mean_absolute_difference_in_changes_between_members_as_percent_of_their_mean_size": 11.0}, "r²SCAN+rVV10 against HSE06": {"on_each_member's_sign": {"agree": 4, "disagree": 0}, "on_each_pair's_order": {"agree": 5, "disagree": 0, "too_close_to_tell": 1}, "mean_difference": 0.005, "mean_absolute_difference_as_percent_of_the_mean_size": 2.7, "mean_absolute_difference_in_changes_between_members_as_percent_of_their_mean_size": 12.5}, "RPBE against HSE06": {"on_each_member's_sign": {"agree": 4, "disagree": 0}, "on_each_pair's_order": {"agree": 5, "disagree": 0, "too_close_to_tell": 1}, "mean_difference": -0.143, "mean_absolute_difference_as_percent_of_the_mean_size": 7.6, "mean_absolute_difference_in_changes_between_members_as_percent_of_their_mean_size": 13.3}}}, {"quantity": "the reaction energy, in eV", "methods_and_checks": ["Plane-wave PAW DFT, with waves that fade out about a cutoff of 510 eV and end at 561, the one k-point (¼, ¼, ¼) and 0.01 eV of Gaussian smearing. A learned potential proposed each route, and r²SCAN and HSE06 each relaxed its ends and its elastic band, unless a member's note says otherwise. The other hybrids are single points on HSE06's path, and the other functionals on r²SCAN's. Each member has its own lowest route, so the partner atoms can differ, as well as what the series changes. A route has a start and an end. Each is this route's own local minimum, with the reactants or the products side by side, and their lowest form can lie well under it. Against 10 measured activation energies of H₂'s reaction with dangling bonds and of the H's loss, with zero-point terms, HSE06 was 0.35 eV off on average (16% of their size). That missed our marks, but beat predicting no change between like cases. The others' mean misses were: HISS 0.36 eV (17%), r²SCAN 0.39 eV (18%). At the Si and Ge of a channel, its barriers counted from H₂ in the gas were on average 0.33 eV too low (21%), and its energies to free an H atom 0.48 eV too high (18%). Some of the measured barriers count from H₂ dissolved in the oxide, which could move that first error by 0.1 eV (6%) either way. Those are all in Si, SiGe, SiC or SiO₂, and no other material's, passivant's or step's energy was checked."], "members": [{"member": "a dangling bond on Si, backed by three Si (a centre of the Pb family), at H119, 0.8 Å into the Si from interface 1, Si(001) under Si₂N₂O", "note": "In HSE06 and r²SCAN the step between the relaxed ends differs from its name, as Si118–O246 also breaks.", "HSE06": -0.11, "HISS": -0.13, "r²SCAN": -0.23, "r²SCAN+rVV10": -0.24, "RPBE": -0.22}, {"member": "a dangling bond on Si, backed by three Si, at H120, 1.0 Å into the Si from interface 2, Si(001) under Si₂N₂O", "note": "In r²SCAN the step between the relaxed ends differs from its name, as N152–Si209 also forms. The two paths differ in whether N152–Si209 changes, so some of the functionals' spread may come from that.", "HSE06": 0.04, "HISS": 0.07, "r²SCAN": 0.04, "r²SCAN+rVV10": 0.06, "RPBE": 0.0}, {"member": "a dangling bond on Si, backed by two N and one O, at H176, 3.4 Å into the amorphous Si₂N₂O from interface 2, Si(001) under Si₂N₂O", "HSE06": -0.44, "HISS": -0.49, "r²SCAN": -0.53, "r²SCAN+rVV10": -0.54, "RPBE": -0.38}, {"member": "a dangling bond on Si, backed by two N and one O, at H178, 3.5 Å into the amorphous Si₂N₂O from interface 1, Si(001) under Si₂N₂O", "HSE06": -0.08, "HISS": -0.13, "r²SCAN": -0.12, "r²SCAN+rVV10": -0.11, "RPBE": -0.02}], "agreement": {"margin": 0.05, "all methods": {"on_each_member's_sign": {"agree": 2, "disagree": 0, "too_close_to_tell": 2}, "on_each_pair's_order": {"agree": 4, "disagree": 0, "too_close_to_tell": 2}}, "HISS against HSE06": {"on_each_member's_sign": {"agree": 3, "disagree": 0, "too_close_to_tell": 1}, "on_each_pair's_order": {"agree": 5, "disagree": 0, "too_close_to_tell": 1}, "mean_difference": -0.0225, "mean_absolute_difference_as_percent_of_the_mean_size": 22.4, "mean_absolute_difference_in_changes_between_members_as_percent_of_their_mean_size": 18.4}, "r²SCAN against HSE06": {"on_each_member's_sign": {"agree": 3, "disagree": 0, "too_close_to_tell": 1}, "on_each_pair's_order": {"agree": 5, "disagree": 0, "too_close_to_tell": 1}, "mean_difference": -0.0625, "mean_absolute_difference_as_percent_of_the_mean_size": 37.3, "mean_absolute_difference_in_changes_between_members_as_percent_of_their_mean_size": 27.9}, "r²SCAN+rVV10 against HSE06": {"on_each_member's_sign": {"agree": 3, "disagree": 0, "too_close_to_tell": 1}, "on_each_pair's_order": {"agree": 5, "disagree": 0, "too_close_to_tell": 1}, "mean_difference": -0.06, "mean_absolute_difference_as_percent_of_the_mean_size": 41.8, "mean_absolute_difference_in_changes_between_members_as_percent_of_their_mean_size": 35.4}, "RPBE against HSE06": {"on_each_member's_sign": {"agree": 2, "disagree": 0, "too_close_to_tell": 2}, "on_each_pair's_order": {"agree": 4, "disagree": 0, "too_close_to_tell": 2}, "mean_difference": -0.0075, "mean_absolute_difference_as_percent_of_the_mean_size": 40.3, "mean_absolute_difference_in_changes_between_members_as_percent_of_their_mean_size": 41.5}}}, {"quantity": "the top's height over the separated reactants, with the site neutral, any molecule in the gas and any carrier at the band edge of Si, in eV", "methods_and_checks": ["Plane-wave PAW DFT, with waves that fade out about a cutoff of 510 eV and end at 561, the one k-point (¼, ¼, ¼) and 0.01 eV of Gaussian smearing. A learned potential proposed each route, and r²SCAN and HSE06 each relaxed its ends and its elastic band, unless a member's note says otherwise. The other hybrids are single points on HSE06's path, and the other functionals on r²SCAN's. Each member has its own lowest route, so the partner atoms can differ, as well as what the series changes. A route has a start and an end. Each is this route's own local minimum, with the reactants or the products side by side, and their lowest form can lie well under it. Against 10 measured activation energies of H₂'s reaction with dangling bonds and of the H's loss, with zero-point terms, HSE06 was 0.35 eV off on average (16% of their size). That missed our marks, but beat predicting no change between like cases. The others' mean misses were: HISS 0.36 eV (17%), r²SCAN 0.39 eV (18%). At the Si and Ge of a channel, its barriers counted from H₂ in the gas were on average 0.33 eV too low (21%), and its energies to free an H atom 0.48 eV too high (18%). Some of the measured barriers count from H₂ dissolved in the oxide, which could move that first error by 0.1 eV (6%) either way. Those are all in Si, SiGe, SiC or SiO₂, and no other material's, passivant's or step's energy was checked."], "members": [{"member": "a dangling bond on Si, backed by three Si (a centre of the Pb family), at H119, 0.8 Å into the Si from interface 1, Si(001) under Si₂N₂O", "note": "In HSE06 and r²SCAN the step between the relaxed ends differs from its name, as Si118–O246 also breaks.", "HSE06": 2.3, "HISS": 2.41, "r²SCAN": 2.06, "r²SCAN+rVV10": 1.81, "RPBE": 2.72}, {"member": "a dangling bond on Si, backed by three Si, at H120, 1.0 Å into the Si from interface 2, Si(001) under Si₂N₂O", "note": "In r²SCAN the step between the relaxed ends differs from its name, as N152–Si209 also forms. The two paths differ in whether N152–Si209 changes, so some of the functionals' spread may come from that.", "HSE06": 1.79, "HISS": 1.93, "r²SCAN": 1.6, "r²SCAN+rVV10": 1.36, "RPBE": 2.18}, {"member": "a dangling bond on Si, backed by two N and one O, at H176, 3.4 Å into the amorphous Si₂N₂O from interface 2, Si(001) under Si₂N₂O", "HSE06": 2.43, "HISS": 2.52, "r²SCAN": 2.09, "r²SCAN+rVV10": 1.82, "RPBE": 2.85}, {"member": "a dangling bond on Si, backed by two N and one O, at H178, 3.5 Å into the amorphous Si₂N₂O from interface 1, Si(001) under Si₂N₂O", "HSE06": 2.0, "HISS": 2.06, "r²SCAN": 1.67, "r²SCAN+rVV10": 1.42, "RPBE": 2.4}], "agreement": {"margin": 0.05, "all methods": {"on_each_member's_sign": {"agree": 4, "disagree": 0}, "on_each_pair's_order": {"agree": 5, "disagree": 0, "too_close_to_tell": 1}}, "HISS against HSE06": {"on_each_member's_sign": {"agree": 4, "disagree": 0}, "on_each_pair's_order": {"agree": 6, "disagree": 0}, "mean_difference": 0.1, "mean_absolute_difference_as_percent_of_the_mean_size": 4.7, "mean_absolute_difference_in_changes_between_members_as_percent_of_their_mean_size": 11.7}, "r²SCAN against HSE06": {"on_each_member's_sign": {"agree": 4, "disagree": 0}, "on_each_pair's_order": {"agree": 5, "disagree": 0, "too_close_to_tell": 1}, "mean_difference": -0.275, "mean_absolute_difference_as_percent_of_the_mean_size": 12.9, "mean_absolute_difference_in_changes_between_members_as_percent_of_their_mean_size": 24.3}, "r²SCAN+rVV10 against HSE06": {"on_each_member's_sign": {"agree": 4, "disagree": 0}, "on_each_pair's_order": {"agree": 5, "disagree": 0, "too_close_to_tell": 1}, "mean_difference": -0.527, "mean_absolute_difference_as_percent_of_the_mean_size": 24.8, "mean_absolute_difference_in_changes_between_members_as_percent_of_their_mean_size": 28.4}, "RPBE against HSE06": {"on_each_member's_sign": {"agree": 4, "disagree": 0}, "on_each_pair's_order": {"agree": 6, "disagree": 0}, "mean_difference": 0.408, "mean_absolute_difference_as_percent_of_the_mean_size": 19.1, "mean_absolute_difference_in_changes_between_members_as_percent_of_their_mean_size": 5.0}}}]}